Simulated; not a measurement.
{"formula": "Pd2Pt9Zn", "space_group": "P4/mmm", "property": "plasma frequency and Fermi velocity", "method": {"name": "r²SCAN", "program": "The DFT code and BoltzTraP2 26.3.1", "known_error": "In our tests on 28 metals, its plasma frequencies missed the measured ones by 13% in the median and were mostly too high, most of all in the magnets Fe and FeSn, at 1.7 and 2.6 times the measured."}, "notes": ["The sums over the Fermi surface are at 300 K, without spin–orbit coupling. The plasma frequency is Drude's, unscreened. All electrons are taken to have one mean free path λ, which isn't calculated. Correlations that make electrons heavier are left out."], "caution": "Some of these results are doubtful; see the notes after them.", "values": {"plasma_frequency_eV": 5.3, "rms_fermi_velocity_1e5_m_per_s": 3.57, "resistivity_times_mean_free_path_1e-16_ohm_m2": 7.38, "lowest_plasma_frequency_eV": 4.32, "highest_plasma_frequency_eV": 5.72, "resistivity_times_mean_free_path_along_best_axis_1e-16_ohm_m2": 6.57, "resistivity_times_mean_free_path_along_worst_axis_1e-16_ohm_m2": 9.77}, "structure": {"cell": {"a": 3.902, "c": 11.837}, "sites": [["Pd", "2g", 0, 0, 0.3326], ["Pt", "1c", 0.5, 0.5, 0], ["Pt", "2e", 0, 0.5, 0.5], ["Pt", "2h", 0.5, 0.5, 0.3302], ["Pt", "4i", 0, 0.5, 0.1625], ["Zn", "1a", 0, 0, 0]], "relaxed_in": "r²SCAN", "starting_structure": "a calculated one from the Alexandria database"}, "ground_state": {"method": "r²SCAN", "program": "dft", "energy_above_hull_meV_per_atom": 0, "magnetic_order": "none"}, "notes_on_the_results": {"notes": ["The plasma frequency is 5.72 eV in the ab plane and 4.32 along c, with a root mean square of 5.30. On their own k-mesh, these sums have 1.26 states per eV and atom at the Fermi level.", "The resistivity times λ is 6.57 × 10⁻¹⁶ Ω m² in the ab plane and 9.77 along c, with a harmonic mean of 7.38.", "A check of the slopes at some points suggests that the interpolation makes the plasma frequency about 3% too low."]}, "run_times": {"this_property": ["r²SCAN single point with band energies (12 atoms, 256 k-points, bands at 56 k-points): 21 s on 4 vCPUs (AMD EPYC).", "r²SCAN single point with band energies, 37 runs (12 atoms, 256 k-points): from 10 s (bands at 126 k-points) to 95 s (bands at 752 k-points) on 16 vCPUs, summing to 18 min.", "BoltzTraP2, band interpolation and Boltzmann transport, 5 runs (12 atoms, 14 bands): from 6 s (56 irreducible k-points) to 37 s (1,836 irreducible k-points) on 4 vCPUs (AMD EPYC), summing to 75 s.", "BoltzTraP2, band interpolation and Boltzmann transport, 2 runs (12 atoms, 14 bands): 1.9 min (5,000 irreducible k-points) and 17 min (13,536 irreducible k-points) on 32 vCPUs (Intel Xeon).", "Together these used 15 vCPU-hours."]}}